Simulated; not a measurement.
{"formula": "KYCu2Sb2", "space_group": "P-3m1", "property": "plasma frequency and Fermi velocity", "method": {"name": "r²SCAN+rVV10", "program": "Our DFT code and BoltzTraP2 26.3.1", "known_error": "In our tests on 28 metals, its plasma frequencies missed the measured ones by 13% in the median and were mostly too high, most of all in the magnets Fe and FeSn, at 1.7 and 2.6 times the measured."}, "notes": ["BoltzTraP2 interpolated the bands from 414 irreducible k-points. The sums over the Fermi surface are at 300 K, without spin–orbit coupling. The plasma frequency is Drude's, unscreened. All electrons are taken to have one mean free path λ, which isn't calculated. Correlations that make electrons heavier are left out."], "structure": {"cell": {"a": 4.397, "c": 9.001}, "sites": [["K", "1a", 0, 0, 0], ["Y", "1b", 0, 0, 0.5], ["Cu", "2d", "1/3", "2/3", 0.308], ["Sb", "2d", "1/3", "2/3", 0.7185]], "relaxed_in": "r²SCAN+rVV10", "starting_structure": "a calculated one from the Alexandria database"}, "values": {"plasma_frequency_eV": 2.22, "rms_fermi_velocity_1e5_m_per_s": 4.95, "resistivity_times_mean_free_path_1e-16_ohm_m2": 56.9, "lowest_plasma_frequency_eV": 0.24, "highest_plasma_frequency_eV": 2.71, "resistivity_times_mean_free_path_along_best_axis_1e-16_ohm_m2": 38.2, "resistivity_times_mean_free_path_along_worst_axis_1e-16_ohm_m2": null}, "ground_state": {"method": "r²SCAN+rVV10", "program": "our DFT code", "energy_above_hull_meV_per_atom": 3, "magnetic_order": "none"}, "repeats": [{"of": "a sum over the Fermi surface", "report": ["Where the record gives no value, any figure that this repeat has for it isn't a value either.", "Fermi surface at 300 K, on the structure that our DFT code relaxed, by BoltzTraP2 on VASP's bands in r²SCAN+rVV10 without spin–orbit coupling.", "The plasma frequency is 2.70 eV in the ab plane and 0.25 along c, with a root mean square of 2.21. The root-mean-square velocity is 4.93 × 10⁵ m/s. On its own k-mesh and at 300 K, this sum has 0.19 states per eV and atom at the Fermi level.", "With one mean free path for all electrons, the resistivity times that path is 38.5 × 10⁻¹⁶ Ω m² in the ab plane and 2500 along c, with a harmonic mean of 57.2. In a table or target, no product counts as more than 999. A larger product is only rough, and the k-mesh's noise can make it far too low.", "Each run chooses its own uniform k-mesh, which here has 4,320 points, so part of any difference from another run may be the mesh's."], "run_times": {"this_calculation": ["BoltzTraP2, band interpolation and Boltzmann transport, 3 runs (6 atoms, 3 bands): from 3 s (60 irreducible k-points) to 3 s (414 irreducible k-points) on 4 vCPUs (Intel Xeon), summing to 9 s."]}}], "notes_on_the_results": {"notes": ["The plasma frequency is 2.71 eV in the ab plane and 0.24 along c, with a root mean square of 2.22. On their own k-mesh, these sums have 0.19 states per eV and atom at the Fermi level.", "The resistivity times λ is 38.2 × 10⁻¹⁶ Ω m² in the ab plane and 2700 along c, with a harmonic mean of 56.9. A product of over 999 isn't given as a value, since it is only rough, and the k-mesh's noise can make it far too low."]}, "run_times": {"this_property": ["Our DFT code, r²SCAN+rVV10 single point with band energies (6 atoms, 375 k-points, bands at 60 k-points): 20 s on 4 vCPUs (Intel Xeon).", "Our DFT code, r²SCAN+rVV10 single point with band energies, 4 runs (6 atoms, 375 k-points): from 9 s (bands at 192 k-points) to 17 s (bands at 414 k-points) on 16 vCPUs (Intel Xeon), summing to 52 s.", "BoltzTraP2, band interpolation and Boltzmann transport, 3 runs (6 atoms, 3 bands): from 3 s (60 irreducible k-points) to 4 s (414 irreducible k-points) on 4 vCPUs (Intel Xeon), summing to 10 s.", "Together these used 16 vCPU-minutes."]}}